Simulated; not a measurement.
{"title": "Selective deposition: a molecule's loss from a full layer of Si(nPr)(OMe)₃ [trimethoxy(propyl)silane] on bare Mo(110), by H₂O [water]", "notation": "A star marks what is bound to the surface. Where an atom or a bond is called the face's, it may be the layer's.", "scope": "Only a few sorts of loss were searched, and “the by-product” is whatever leaves the layer. The co-reactant has to react within the layer. Any that splits elsewhere on the metal and diffuses in is left out. No other isomer of what leaves was searched.", "series": [{"series": "Selective deposition: a molecule's loss from a layer of Si(nPr)(OMe)₃ [trimethoxy(propyl)silane] on each surface, by H₂O [water]", "what_changes": "the surface"}, {"series": "Selective deposition: a molecule's loss from a layer of each inhibitor on bare Mo(110), by H₂O [water]", "what_changes": "the inhibitor"}, {"series": "Selective deposition: a molecule's loss from a layer of Si(nPr)(OMe)₃ [trimethoxy(propyl)silane] on bare Mo(110), by each co-reactant", "what_changes": "the co-reactant"}], "method": {"slab": "The slab was cut from the bulk crystal, with 4 atomic layers. The lowest 2 are held at the bulk's places. Its pattern was then repeated in a wider cell. It carries a layer of SiC₅H₁₃O₂ and CH₂O from Si(nPr)(OMe)₃, held by Si–Mo and O–Mo bonds (Si(nPr)(OMe)₃ → SiC₅H₁₃O₂* + CH₂O* + ½ H₂), with 3 in the cell, or 2.0 per nm². Learned potentials proposed that packing, and it's full by our own criterion. For each sort of loss up to three molecules were tried, from the half that the potential finds better held (or the nearest pairs, for a disulfide), and the easiest is given. A weaker one may go sooner, and the last ones later. For this record DFT relaxed all but the 44 held atoms of the slab's 163 (Mo₈₈Si₃C₁₈H₄₅O₉), in a periodic cell of 12.96 by 13.34 Å at 117° (1.54 nm²) that is 27.5 Å high.", "dft": "Plane-wave PAW DFT, with a cutoff of 540 eV (around which the plane waves fade out), a 2×2 mesh of k-points shifted from Γ by 0.5 and 0.5 of a step, Gaussian smearing of 0.2 eV and a dipole correction. Each gas is one molecule in a box, at the same cutoff. Structures were converged on r²SCAN+rVV10's own forces, to 0.03 eV/Å unless a doubt says otherwise, by our optimiser, in which a learned potential only chooses the next point. Each energy is then a single point with a search for lower electronic states, magnetic ones included. The values in optB88-vdW, rev-vdW-DF2 and RPBE are such single points on r²SCAN+rVV10's structures, and not those methods' own minima or saddles. RPBE has no dispersion term, so can put a state that dispersion binds, as it does a large adsorbed molecule, far too high.", "search_for_poses": "The bound state is the lowest unreacted one that the searches for reactions met, so only places near the reacting sites were tried.", "search_for_reactions": "The sorts of reaction were chosen by rule, from the molecule's groups and the face's sites. Each was searched with the potential PET-MAD (PET-MAD-S 1.6, learned from r²SCAN without spin), with D3(BJ) added, from many docked starts at a few sites of each kind, by climbing from half-made bonds and by driving them. DFT followed the likeliest paths of the likeliest sorts, going by their tops and by how firmly their products are held. A product is its own path's, and a lower one may lie at another site. A saddle has a negative curvature in DFT, and was followed down on both sides. No barrier was searched for between the gas, the bound state and a path's own start. A lower path, or another reaction altogether, may exist.", "warnings": "The optimiser's points go through the program's interface for dynamics, which can warn of a trajectory's energy whenever the search jumps to an unrelated structure. A real change of electronic state at a given structure shows against its single point, and is then listed as a doubt.", "states": "All of these are r²SCAN+rVV10's, unless a key names another method. An atom's number is its place in the cell, and a bonded neighbour is any atom within about 1.3 times the sum of the covalent radii, which at a saddle can be a mere contact. Energies count from the surface before the step, with any arriving gas far away. An imaginary wavenumber is from DFT's curvature along a direction that the optimiser's model gave, so its size is a lower limit. Where a molecule has no bound empty level, its LUMO is a state of its box. A d band's centre is taken from 10 eV below the Fermi level to 5 eV above. The dipole is the whole cell's, and is positive where its positive end is on top. Lists of vibrations hold the other atoms still, and so can give a smaller imaginary one. Positions are those of the molecule and the atoms that hold it, with the vacuum along +z."}, "known_errors": ["This method's transition states missed our check against measurements: r²SCAN+rVV10 put 18 of 19, mostly of small molecules on silicon and metals, lower against the gas than experiments do, and was off by 0.38 eV on average (76% of their mean size, or 3.7 decades in a rate at 250 °C), and rev-vdW-DF2 by 0.30 eV (59%). A second check judged r²SCAN+rVV10's mean errors by pass marks that we fixed beforehand. Its measurements are mostly of small molecules, and its desorptions mostly of weakly bound ones, near 200 K. The 55 free-energy barriers to desorption from metals were 22% off, mostly too high, which passes, but is no better than guessing one value for all (rev-vdW-DF2 was 30% off, mostly too low, and misses). Without Au and Ag r²SCAN+rVV10's error is 32%, which would miss. The 31 on bare oxides and graphite were 18% off, which passes (rev-vdW-DF2 was 29% off, and misses). The 20 prefactors of desorption were 1.5 decades off, mostly too high, which only just passes, but is no better than guessing one value for all. The 16 free-energy barriers to a first reaction on metals were 26% off, mostly too low, which misses (rev-vdW-DF2 was 26% off, mostly too low, and misses). The 14 free-energy barriers to a layer's decomposition on metals were 51% off, mostly too high, which misses, and is no better than guessing one value for all (rev-vdW-DF2 was 50% off, and misses). The worst was four times too high, in a perfect layer that left its fragments no free site, and 3 more layers gave no value. The 10 chances that a precursor reacts at a collision were 4.2 decades off, too high in 8, which misses, and is no better than guessing one value for all (rev-vdW-DF2 was 4.0 decades off, too high in 8, and misses). About half of those references are our estimates from the dose that saturates a face, whereas the calculation is for its best site. The 12 chances that H₂ or CH₄ reacts at a collision with a metal were 1.6 decades off, too high in 12, which passes (rev-vdW-DF2 was 1.0 decades off, too high in 10, and passes). The 43 full layers' densities were 27% off, which misses. On metals the outcome was right for 42 of 43 molecules that react on heating, and 18 of 27 that leave whole, which misses. Another 5 of its slowest cases hadn't ended. No rate was checked for a precursor of Mo, Ru or Hf, on a native oxide, or for any precursor on a layer.", "Outside the rates, energies are electronic ones, extrapolated to no smearing, with no zero-point, thermal or entropy terms and no spin–orbit coupling. They hold for this slab and coverage, and the slab's size wasn't varied for this case.", "The layer is one small, perfect patch, and its neighbours' rearranging adds noise to every energy. A molecule beside a gap, a step or an earlier loss may go much sooner. One that has made further bonds to the face or to its neighbours, which this layer leaves out, may go much later.", "These are calculated steps on ideal slabs, and no forecast of whether or where a film grows, even where the methods agree. A rule that we built on such steps called 22 of 50 published cases of selective deposition rightly (44%), where always saying “no selectivity” gets 25."], "doubts": ["Some of these results are doubtful; see the notes after them."], "binding": {"value": {"quantity": "adsorption energy, which is negative where it binds. With its sign turned it's the barrier to desorption, if none lies in the way of adsorption", "eV": {"r²SCAN+rVV10": -0.6, "optB88-vdW": -0.48, "rev-vdW-DF2": -0.45, "RPBE": 0.41}, "agreement": "The slab's 3 methods with dispersion agree on the sign, and span 0.15 eV, or 25% of r²SCAN+rVV10's value. RPBE, without dispersion, has the opposite sign to r²SCAN+rVV10."}, "held_by": "1 bond between its O and the face's Mo and 1 hydrogen bond between its H and the face's O", "shortest_distances_Å": {"its O to the face's Mo": 2.3, "its H to the face's O": 1.78}, "its_most_stretched_bond": "O–H, by 3%", "states": {"the surface alone": {"bonded_neighbours_Å": {"Mo86": "10 Mo at 2.61 to 3.15", "O151": "C150 1.42, Si139 1.68"}, "bader_charges_e": {"Mo86": -0.07, "O151": -1.41}, "work_function_eV": 2.99, "d_band_centres_from_the_fermi_level_eV": {"Mo86": -0.37}, "dipole_e_Å": 1.58}, "the free molecule": {"bonded_neighbours_Å": {"O164": "H165 0.96, H166 0.96", "H166": "O164 0.96"}, "bader_charges_e": {"O164": -1.13, "H166": 0.57}, "homo_lumo_gap_eV": {"r²SCAN+rVV10": 7.22}}, "the bound molecule": {"bonded_neighbours_Å": {"Mo86": "O164 2.30, 10 Mo at 2.70 to 3.17", "O151": "C150 1.42, Si139 1.73", "O164": "H165 0.97, H166 0.99, Mo86 2.30", "H166": "O164 0.99"}, "bader_charges_e": {"Mo86": 0.18, "O151": -1.4, "O164": -1.23, "H166": 0.63, "sum over the atoms from the gas": -0.02}, "work_function_eV": 2.84, "dipole_e_Å": 1.7}}, "vibrations": {"method": "r²SCAN+rVV10, harmonic, with imaginary wavenumbers written as negative", "moving_atoms": "H2O2", "zero_point_energy_less_the_reactants_eV": 0.1, "wavenumbers_per_cm": [3752, 3250, 1604, 860, 804, 540, 520, 392, 341, 287, 206, 171]}, "positions_Å": "Mo86 0.03 0.01 12.66; Si139 -2.18 -2.89 14.97; C150 -2.41 -1.27 17.21; O151 -2.29 -1.38 15.79; O164 0.06 -0.19 14.95; H165 0.10 0.75 15.20; H166 -0.81 -0.53 15.25"}, "reactions": [{"sort": "the group's replacement by the co-reactant", "equation": "C₅H₁₃O₂Si* + H₂O → C₅H₁₄O₂Si + OH*", "reacting_bonds": {"where_the_path's_search_began": "at a Mo atom bonded to ten Mo and one Si, for the second molecule that was tried", "bonds_to_form": ["H165–Si114"], "bonds_to_break": ["O164–H165"], "pairs_that_the_search_drew_together": ["O164–Mo84"], "bonds_free_to_break_or_stay": ["Si114–Mo79", "Si114–Mo84", "Si114–Mo88", "O126–Mo79", "O131–Mo88"]}, "outcome": "Two saddles were found on the path.", "doubts": ["Some of these results are doubtful; see the notes after them."], "values": [{"quantity": "barrier, from the bound molecule to the highest saddle", "eV": {"r²SCAN+rVV10": 0.63, "optB88-vdW": 0.62, "rev-vdW-DF2": 0.58, "RPBE": 0.39}, "agreement": "The slab's 3 methods with dispersion span 0.05 eV, or 8% of r²SCAN+rVV10's value."}, {"quantity": "energy of the highest saddle, from the reactants apart", "eV": {"r²SCAN+rVV10": 0.03, "optB88-vdW": 0.14, "rev-vdW-DF2": 0.13, "RPBE": 0.8}, "agreement": "The slab's 3 methods with dispersion agree on the sign, and span 0.11 eV."}, {"quantity": "largest rise to a saddle on the path itself, between the two states that give it in r²SCAN+rVV10", "definition": "The energy of saddle 2 less that of intermediate 2. It's the path's largest rise from a minimum to a later saddle.", "eV": {"r²SCAN+rVV10": 1.76, "optB88-vdW": 1.65, "rev-vdW-DF2": 1.69, "RPBE": 1.59}, "agreement": "The slab's 3 methods with dispersion span 0.11 eV, or 6% of r²SCAN+rVV10's value."}, {"quantity": "energy of the path's end, from the reactants apart", "eV": {"r²SCAN+rVV10": -0.89, "optB88-vdW": -0.72, "rev-vdW-DF2": -0.7, "RPBE": 0.18}, "agreement": "The slab's 3 methods with dispersion agree on the sign, and span 0.19 eV, or 21% of r²SCAN+rVV10's value. RPBE, without dispersion, has the opposite sign to r²SCAN+rVV10."}, {"quantity": "reaction energy with the by-product in the gas, from the reactants apart", "eV": {"r²SCAN+rVV10": 0.65, "optB88-vdW": 0.68, "rev-vdW-DF2": 0.54, "RPBE": -1.09}, "agreement": "The slab's 3 methods with dispersion agree on the sign, and span 0.14 eV, or 22% of r²SCAN+rVV10's value. RPBE, without dispersion, has the opposite sign to r²SCAN+rVV10."}], "notes": ["Where two minima follow each other on the path, the saddle between them wasn't located. They can differ in conformation or in bonding."], "states": [{"state": "the path's start", "is": "a minimum", "energy_eV": -0.29, "lengths_Å": {"H165–Si114": 2.92, "O164–H165": 0.99, "O164–Mo84": 3.48, "Si114–Mo79": 2.87, "Si114–Mo84": 2.53, "Si114–Mo88": 3.04, "O126–Mo79": 2.25, "O131–Mo88": 2.23}, "other_bonds_since_the_reactants": "Mo67–O164 formed, and Mo75–O101 parted"}, {"state": "saddle 1", "is": "a saddle", "energy_eV": 0.03, "lengths_Å": {"H165–Si114": 2.81, "O164–H165": 1.3, "O164–Mo84": 3.35, "Si114–Mo79": 2.87, "Si114–Mo84": 2.52, "Si114–Mo88": 3.02, "O126–Mo79": 2.24, "O131–Mo88": 2.22}, "angles_deg": {"O164–H165–Si114": 127, "Mo79–Si114–H165": 87, "Mo84–Si114–H165": 48, "Mo88–Si114–H165": 116}, "imaginary_wavenumber_per_cm": 1310, "bonded_neighbours_Å": {"Mo79": "O126 2.24, 10 Mo at 2.62 to 3.15", "Mo84": "Si114 2.52, 10 Mo at 2.67 to 3.12", "Mo88": "O131 2.22, 10 Mo at 2.70 to 3.15", "Si114": "O126 1.72, O131 1.75, C117 1.90, Mo84 2.52", "O126": "C125 1.42, Si114 1.72, Mo79 2.24", "O131": "C130 1.43, Si114 1.75, Mo88 2.22", "O164": "H166 0.97, Mo67 2.15", "H165": "Mo67 2.14"}, "bader_charges_e": {"Mo79": 0.26, "Mo84": 0.07, "Mo88": 0.25, "Si114": 1.94, "O126": -1.41, "O131": -1.38, "O164": -1.16, "H165": 0.08}, "work_function_eV": 3.07, "dipole_e_Å": 1.51, "other_bonds_since_the_reactants": "Mo67–O164 and Mo67–H165 formed"}, {"state": "intermediate 1", "is": "a minimum", "energy_eV": -1.94, "lengths_Å": {"H165–Si114": 2.89, "O164–H165": 2.67, "O164–Mo84": 3.68, "Si114–Mo79": 2.83, "Si114–Mo84": 2.51, "Si114–Mo88": 2.96, "O126–Mo79": 2.24, "O131–Mo88": 2.24}, "other_bonds_since_the_reactants": "Mo67–O164, Mo67–H165, Mo70–O164, Mo75–O164, Mo83–H165 and Mo84–H165 formed, and Mo75–O101 parted"}, {"state": "intermediate 2", "is": "a minimum", "energy_eV": -2.0, "lengths_Å": {"H165–Si114": 2.92, "O164–H165": 2.65, "O164–Mo84": 3.68, "Si114–Mo79": 2.82, "Si114–Mo84": 2.52, "Si114–Mo88": 2.97, "O126–Mo79": 2.24, "O131–Mo88": 2.24}, "bonded_neighbours_Å": {"Mo79": "O126 2.24, 10 Mo at 2.65 to 3.14", "Mo84": "H165 1.96, Si114 2.52, 10 Mo at 2.71 to 3.14", "Mo88": "O131 2.24, 10 Mo at 2.70 to 3.15", "Si114": "O126 1.72, O131 1.73, C117 1.89, Mo84 2.52", "O126": "C125 1.42, Si114 1.72, Mo79 2.24", "O131": "C130 1.43, Si114 1.73, Mo88 2.24", "O164": "H166 0.99, Mo67 2.09, Mo70 2.14, Mo75 2.20", "H165": "Mo83 1.93, Mo84 1.96, Mo67 2.06"}, "bader_charges_e": {"Mo79": 0.25, "Mo84": 0.18, "Mo88": 0.24, "Si114": 1.96, "O126": -1.4, "O131": -1.39, "O164": -1.26, "H165": -0.46}, "work_function_eV": 2.97, "dipole_e_Å": 1.6, "other_bonds_since_the_reactants": "Mo67–O164, Mo67–H165, Mo70–O164, Mo75–O164, Mo83–H165 and Mo84–H165 formed, and Mo75–O101 parted"}, {"state": "saddle 2", "is": "a saddle", "energy_eV": -0.23, "lengths_Å": {"H165–Si114": 1.67, "O164–H165": 4.76, "O164–Mo84": 3.63, "Si114–Mo79": 3.17, "Si114–Mo84": 2.64, "Si114–Mo88": 3.19, "O126–Mo79": 2.47, "O131–Mo88": 2.27}, "angles_deg": {"O164–H165–Si114": 77, "Mo79–Si114–H165": 23, "Mo84–Si114–H165": 38, "Mo88–Si114–H165": 55}, "imaginary_wavenumber_per_cm": 929, "bonded_neighbours_Å": {"Mo79": "H165 1.75, O126 2.47, 10 Mo at 2.57 to 3.18", "Mo84": "H165 1.68, Si114 2.64, 10 Mo at 2.64 to 3.18", "Mo88": "O131 2.27, 10 Mo at 2.66 to 3.20", "Si114": "H165 1.67, O126 1.73, O131 1.73, C117 1.88, Mo84 2.64", "O126": "C125 1.42, Si114 1.73, Mo79 2.47", "O131": "C130 1.43, Si114 1.73, Mo88 2.27", "O164": "H166 0.99, Mo67 2.10, Mo70 2.15, Mo75 2.18", "H165": "Si114 1.67, Mo84 1.68, Mo79 1.75"}, "bader_charges_e": {"Mo79": 0.26, "Mo84": 0.17, "Mo88": 0.25, "Si114": 2.3, "O126": -1.38, "O131": -1.38, "O164": -1.26, "H165": -0.61}, "work_function_eV": 2.97, "dipole_e_Å": 1.59, "other_bonds_since_the_reactants": "Mo67–O164, Mo70–O164 and Mo75–O164 formed, and Mo75–O101 parted"}, {"state": "the path's end", "is": "a minimum", "energy_eV": -0.89, "lengths_Å": {"H165–Si114": 1.9, "O164–H165": 5.19, "O164–Mo84": 3.64, "Si114–Mo79": 3.04, "Si114–Mo84": 2.57, "Si114–Mo88": 3.25, "O126–Mo79": 2.29, "O131–Mo88": 2.33}, "bonded_neighbours_Å": {"Mo79": "H165 1.84, O126 2.29, 10 Mo at 2.58 to 3.20", "Mo84": "H165 1.80, Si114 2.57, 10 Mo at 2.67 to 3.22", "Mo88": "H165 1.83, O131 2.33, 10 Mo at 2.65 to 3.22", "Si114": "O126 1.73, O131 1.75, C117 1.89, H165 1.90, Mo84 2.57", "O126": "C125 1.42, Si114 1.73, Mo79 2.29", "O131": "C130 1.43, Si114 1.75, Mo88 2.33", "O164": "H166 0.99, Mo67 2.09, Mo70 2.15, Mo75 2.19", "H165": "Mo84 1.80, Mo88 1.83, Mo79 1.84, Si114 1.90"}, "bader_charges_e": {"Mo79": 0.34, "Mo84": 0.16, "Mo88": 0.3, "Si114": 2.09, "O126": -1.4, "O131": -1.37, "O164": -1.26, "H165": -0.53}, "work_function_eV": 2.99, "dipole_e_Å": 1.58, "other_bonds_since_the_reactants": "Mo67–O164, Mo70–O164, Mo75–O164, Mo79–H165, Mo84–H165 and Mo88–H165 formed, and Mo75–O101 parted"}, {"state": "the surface after the step", "is": "a minimum", "lengths_Å": {"O164–Mo84": 3.73}, "bonded_neighbours_Å": {"Mo79": "10 Mo at 2.62 to 3.16", "Mo84": "10 Mo at 2.63 to 3.13", "Mo88": "10 Mo at 2.63 to 3.13", "O164": "H166 0.99, Mo67 2.08, Mo70 2.15, Mo75 2.22"}, "bader_charges_e": {"Mo79": -0.06, "Mo84": -0.02, "Mo88": -0.07, "O164": -1.26}, "work_function_eV": 3.13, "dipole_e_Å": 1.47, "other_bonds_since_the_reactants": "Mo67–O164, Mo68–O151, Mo70–O164 and Mo75–O164 formed, and Mo75–O101 parted"}, {"state": "the leaving gas", "is": "a molecule of SiC₅H₁₄O₂", "lengths_Å": {"H165–Si114": 1.48}, "bonded_neighbours_Å": {"Si114": "H165 1.48, O131 1.64, O126 1.64, C117 1.86", "O126": "C125 1.42, Si114 1.64", "O131": "C130 1.42, Si114 1.64", "H165": "Si114 1.48"}, "bader_charges_e": {"Si114": 3.1, "O126": -1.41, "O131": -1.41, "H165": -0.71}, "homo_lumo_gap_eV": {"r²SCAN+rVV10": 6.56}}], "vibrations_at_its_top": {"method": "r²SCAN+rVV10, harmonic, with imaginary wavenumbers written as negative", "moving_atoms": "C5H15MoO4Si", "zero_point_energy_less_the_reactants_eV": -0.1, "wavenumbers_per_cm": [3571, 3103, 3101, 3097, 3075, 3075, 3065, 3063, 3061, 3007, 3002, 2999, 2987, 2971, 1513, 1489, 1487, 1483, 1474, 1468, 1466, 1453, 1445, 1431, 1392, 1358, 1327, 1228, 1197, 1185, 1184, 1154, 1152, 1133, 1074, 1054, 1045, 1017, 1009, 965, 905, 810, 795, 789, 708, 676, 595, 579, 561, 538, 444, 430, 403, 357, 316, 315, 286, 260, 256, 232, 228, 216, 204, 189, 185, 172, 170, 163, 157, 144, 126, 114, 111, 105, 81, 70, 28, -1318]}, "positions_Å": {"saddle 1": "Mo67 -6.83 6.42 12.64; Mo79 -1.83 4.87 12.63; Mo84 -4.53 4.32 12.64; Mo88 -2.30 2.15 12.68; Si114 -3.39 3.95 14.86; C115 -4.44 5.66 18.61; C116 -4.43 5.53 17.09; C117 -4.03 4.12 16.63; H118 -4.76 6.66 18.92; H119 -5.13 4.94 19.06; H120 -3.45 5.48 19.03; H121 -5.41 5.77 16.69; H122 -3.76 6.28 16.66; H123 -3.23 3.74 17.29; H124 -4.87 3.44 16.76; C125 -1.20 5.45 15.94; O126 -1.98 4.94 14.87; H127 -0.75 6.39 15.61; H128 -1.82 5.63 16.81; H129 -0.40 4.75 16.21; C130 -1.60 1.97 15.82; O131 -2.59 2.39 14.88; H132 -0.70 2.58 15.72; H133 -2.00 2.05 16.84; H134 -1.35 0.93 15.60; O164 -6.44 6.11 14.73; H165 -5.38 5.76 14.07; H166 -6.69 5.19 14.97", "the surface after the step": "Mo67 -6.75 6.52 12.57; Mo70 -9.50 5.89 12.77; Mo75 -7.22 3.76 12.68; Mo79 -1.92 4.79 12.57; Mo84 -4.53 4.33 12.58; Mo88 -2.28 2.16 12.58; O164 -7.80 5.44 14.01; H166 -7.60 5.15 14.93"}, "notes_on_the_results": {"doubts": ["By the path's end, Mo79–H165, Mo84–H165 and Mo88–H165 formed, and Si114–H165 parted too. The energies include that.", "At saddle 2 none of the step's own bonds is clearly forming or breaking: each is either well beyond a bond's length or little changed by the unstable mode, in which H165 moves most. So it's either a very loose saddle or that of another motion on the way, such as a group's turning. Values that rest on it are this path's, and a better path may lie lower."]}}, {"sort": "the group's removal with the co-reactant", "equation": "C₅H₁₃O₂Si* + H₂O → C₅H₁₄O₃Si + H*", "reacting_bonds": {"where_the_path's_search_began": "with its hydrogen going to a Mo atom bonded to ten Mo, one O and one Si, for the second molecule that was tried", "bonds_to_form": ["Si114–O164"], "bonds_to_break": ["O164–H165", "Si114–Mo79"], "pairs_that_the_search_drew_together": ["H165–Mo79"], "bonds_free_to_break_or_stay": ["Si114–Mo84", "Si114–Mo88", "O126–Mo79", "O131–Mo88"]}, "outcome": "Three saddles were found on the path. Another proposed path has a saddle 0.19 eV lower in r²SCAN+rVV10, but was passed over, as its product was poorer or its other stages higher or not found. The product has a lower form, which a learned potential found and DFT relaxed, and the way to it wasn't calculated.", "doubts": ["Some of these results are doubtful; see the notes after them."], "values": [{"quantity": "barrier, from the bound molecule to the highest saddle", "eV": {"r²SCAN+rVV10": 2.12, "optB88-vdW": 2.11, "rev-vdW-DF2": 2.02, "RPBE": 1.97}, "agreement": "The slab's 3 methods with dispersion span 0.10 eV, or 5% of r²SCAN+rVV10's value."}, {"quantity": "energy of the highest saddle, from the reactants apart", "eV": {"r²SCAN+rVV10": 1.52, "optB88-vdW": 1.63, "rev-vdW-DF2": 1.57, "RPBE": 2.38}, "agreement": "The slab's 3 methods with dispersion agree on the sign, and span 0.11 eV, or 7% of r²SCAN+rVV10's value. RPBE, without dispersion, has the same sign as r²SCAN+rVV10."}, {"quantity": "reaction energy with all the products on the surface, from the reactants apart", "eV": {"r²SCAN+rVV10": -0.17, "optB88-vdW": -0.14, "rev-vdW-DF2": -0.02, "RPBE": 0.11}, "agreement": "The slab's 3 methods with dispersion agree on the sign, and span 0.15 eV, or 88% of r²SCAN+rVV10's value. RPBE, without dispersion, has the opposite sign to r²SCAN+rVV10."}, {"quantity": "reaction energy with the by-product in the gas, from the reactants apart", "eV": {"r²SCAN+rVV10": 0.56, "optB88-vdW": 0.64, "rev-vdW-DF2": 0.48, "RPBE": -1.44}, "agreement": "The slab's 3 methods with dispersion agree on the sign, and span 0.16 eV, or 29% of r²SCAN+rVV10's value. RPBE, without dispersion, has the opposite sign to r²SCAN+rVV10."}, {"quantity": "the same, with the product in its settled form", "eV": {"r²SCAN+rVV10": 0.13, "optB88-vdW": 0.24, "rev-vdW-DF2": 0.08, "RPBE": -1.84}, "agreement": "The slab's 3 methods with dispersion agree on the sign, and span 0.16 eV, or 123% of r²SCAN+rVV10's value. RPBE, without dispersion, has the opposite sign to r²SCAN+rVV10."}, {"quantity": "desorption energy of the by-product, which includes the surface's relaxation afterwards, with no barrier searched for", "eV": {"r²SCAN+rVV10": 0.73, "optB88-vdW": 0.79, "rev-vdW-DF2": 0.5, "RPBE": -1.55}, "agreement": "The slab's 3 methods with dispersion agree on the sign, and span 0.29 eV, or 40% of r²SCAN+rVV10's value. RPBE, without dispersion, has the opposite sign to r²SCAN+rVV10."}], "notes": ["Where two minima follow each other on the path, the saddle between them wasn't located. They can differ in conformation or in bonding."], "states": [{"state": "saddle 2", "is": "a saddle", "energy_eV": 1.52, "lengths_Å": {"Si114–O164": 1.84, "O164–H165": 1.19, "Si114–Mo79": 2.73, "H165–Mo79": 3.47, "Si114–Mo84": 3.56, "Si114–Mo88": 2.66, "O126–Mo79": 2.25, "O131–Mo88": 2.17}, "angles_deg": {"H165–O164–Si114": 91, "Mo79–Si114–O164": 111, "Mo84–Si114–O164": 156, "Mo88–Si114–O164": 100}, "imaginary_wavenumber_per_cm": 1033, "bonded_neighbours_Å": {"Mo79": "O126 2.25, 10 Mo at 2.61 to 3.26, Si114 2.73", "Mo84": "10 Mo at 2.62 to 3.17", "Mo88": "O131 2.17, 10 Mo at 2.61 to 3.22, Si114 2.66", "Si114": "O126 1.74, O131 1.84, O164 1.84, C117 1.89, Mo88 2.66, Mo79 2.73", "O126": "C125 1.42, Si114 1.74, Mo79 2.25", "O131": "C130 1.41, Si114 1.84, Mo88 2.17", "O164": "H166 0.97, H165 1.19, Si114 1.84", "H165": "O164 1.19"}, "bader_charges_e": {"Mo79": 0.28, "Mo84": 0.0, "Mo88": 0.27, "Si114": 2.24, "O126": -1.4, "O131": -1.35, "O164": -1.28, "H165": 0.29}, "work_function_eV": 2.94, "dipole_e_Å": 1.63, "other_bonds_since_the_reactants": "Mo67–O156 formed"}, {"state": "the path's end", "is": "a minimum", "energy_eV": -0.16, "lengths_Å": {"Si114–O164": 1.65, "O164–H165": 3.63, "Si114–Mo79": 3.88, "H165–Mo79": 1.88, "Si114–Mo84": 4.69, "Si114–Mo88": 3.86, "O126–Mo79": 2.81, "O131–Mo88": 2.54}, "bonded_neighbours_Å": {"Mo79": "H165 1.88, 10 Mo at 2.64 to 3.24", "Mo84": "10 Mo at 2.62 to 3.19", "Mo88": "O131 2.54, 10 Mo at 2.69 to 3.19", "Si114": "O126 1.63, O164 1.65, O131 1.66, C117 1.85", "O126": "C125 1.44, Si114 1.63", "O131": "C130 1.45, Si114 1.66, Mo88 2.54", "O164": "H166 0.96, Si114 1.65", "H165": "Mo79 1.88, Mo74 1.94, Mo85 1.94"}, "bader_charges_e": {"Mo79": 0.2, "Mo84": -0.05, "Mo88": 0.13, "Si114": 3.22, "O126": -1.42, "O131": -1.41, "O164": -1.43, "H165": -0.44}, "work_function_eV": 2.69, "dipole_e_Å": 1.84, "other_bonds_since_the_reactants": "Mo67–O156, Mo74–H165 and Mo85–H165 formed"}, {"state": "the surface after the step", "is": "a minimum", "lengths_Å": {"H165–Mo79": 1.89}, "bonded_neighbours_Å": {"Mo79": "H165 1.89, 10 Mo at 2.62 to 3.16", "Mo84": "10 Mo at 2.62 to 3.17", "Mo88": "10 Mo at 2.61 to 3.16", "H165": "Mo79 1.89, Mo74 1.98, Mo85 2.03"}, "bader_charges_e": {"Mo79": 0.11, "Mo84": -0.05, "Mo88": -0.04, "H165": -0.46}, "work_function_eV": 3.28, "dipole_e_Å": 1.34, "other_bonds_since_the_reactants": "Mo74–H165 and Mo85–H165 formed"}, {"state": "the settled product", "bonded_neighbours_Å": {"Mo79": "H165 1.93, 10 Mo at 2.62 to 3.14", "Mo84": "H165 2.05, 10 Mo at 2.63 to 3.17", "Mo88": "H165 2.03, 10 Mo at 2.64 to 3.16", "H165": "Mo79 1.93, Mo88 2.03, Mo84 2.05"}, "bader_charges_e": {"Mo79": 0.15, "Mo84": 0.12, "Mo88": 0.07, "H165": -0.5}, "work_function_eV": 3.29, "dipole_e_Å": 1.33}], "notes_on_the_results": {"doubts": ["Intermediate 3 lies 0.61 eV above intermediate 2. No path up to it was converged, so a higher saddle may lie there."]}}], "rates": {"about": "Rates are by transition-state theory, from each named method's energies on r²SCAN+rVV10's structures, with a value for each temperature. The spread is the range of the methods' logarithms. rev-vdW-DF2 and optB88-vdW are close kin, so their agreement shows little. Gases are ideal, with their translation, rigid rotation, symmetry number and spin. Calculated vibrations are r²SCAN+rVV10's harmonic ones, of the whole molecule and of the surface's light atoms that it engages. A small imaginary one counts as real, and any under 50 cm⁻¹ is raised to that. Estimated vibrations come from a rule of ours, which turns a gas's rigid motions into soft vibrations and is fitted to calculated ones, so their prefactors are only typical ones. On 919 calculated states, most of them outside that fit, it misses the free energy's thermal part by 12% on average (about 13-fold in a rate at 280 °C), and by far more with bulky ligands, so it's shifted to match a like calculated state where there is one. Every site is taken to cover 0.2 nm², to match the calculated one, to ignore its neighbours and to trap each molecule that strikes it while it's empty. Desorption follows from that by detailed balance. “At once” marks a constant over kT/h, about 10¹³ s⁻¹, where this theory fails and no spread is given. A reaction's rate is how fast an unreacted site is converted for good, if that were its only reaction. A layer's group that leaves as a molecule counts as lost only once it's in the gas. The rate includes the wait for a molecule, so it can't exceed the collisions, and methods that all reach that limit may still differ on the barrier. Tunnelling, other conformers and a weakly bound molecule's free gliding are left out, so the spread isn't the whole error. These are single steps on an ideal face, and not rates of growth.", "celsius": [150, 250, 350, 450], "gas_pressure_Pa": 10, "log10_collisions_with_a_site_per_second": [4.8, 4.7, 4.7, 4.7], "the_whole_molecule": {"vibrations": "calculated", "entropy_of_adsorption_J_per_mol_K_at_250_C_and_1_bar": -152, "desorption": {"log10_prefactor_per_second_at_250_C": 16.5, "arrhenius_activation_energy_eV_at_250_C": {"r²SCAN+rVV10": 0.51, "optB88-vdW": 0.38}, "log10_rate_constant_per_second": {"r²SCAN+rVV10": [10.4, 11.6, 12.4, 12.9], "rev-vdW-DF2": [12.2, "at once", "at once", "at once"], "optB88-vdW": [11.9, 12.8, "at once", "at once"], "spread": [1.8, null, null, null]}}, "log10_share_of_sites_taken_if_it_did_not_react": {"r²SCAN+rVV10": [-5.7, -6.9, -7.7, -8.2], "rev-vdW-DF2": [-7.4, -8.3, -8.9, -9.3], "optB88-vdW": [-7.1, -8.0, -8.6, -9.1], "spread": [1.7, 1.4, 1.2, 1.1]}}, "reactions": [{"equation": "C₅H₁₃O₂Si* + H₂O → C₅H₁₄O₂Si + OH*", "note": "Its path passes through a minimum at -2.00 eV in r²SCAN+rVV10, and its rate includes the wait there, with another state's vibrations standing in for that minimum's.", "vibrations": "calculated", "over_its_transition_state_from_the_bound_molecule": {"log10_prefactor_per_second_at_250_C": 13.4, "arrhenius_activation_energy_eV_at_250_C": {"r²SCAN+rVV10": 0.47, "rev-vdW-DF2": 0.41, "optB88-vdW": 0.46}, "log10_rate_constant_per_second": {"r²SCAN+rVV10": [7.9, 8.9, 9.7, 10.2], "rev-vdW-DF2": [8.5, 9.4, 10.1, 10.6], "optB88-vdW": [8.0, 9.0, 9.8, 10.3], "spread": [0.6, 0.5, 0.4, 0.4]}}, "log10_chance_that_a_colliding_molecule_reacts_before_it_leaves": {"r²SCAN+rVV10": [-3.3, -2.7, -2.7, -2.7], "rev-vdW-DF2": [-3.7, -3.6, -3.5, -3.4], "optB88-vdW": [-4.0, -3.7, -3.6, -3.5], "spread": [0.7, 1.0, 0.9, 0.8]}, "log10_rate_per_site_per_second_if_it_were_the_only_reaction": {"r²SCAN+rVV10": [-9.4, -4.2, -1.3, 0.7], "rev-vdW-DF2": [-7.2, -3.2, -0.6, 1.0], "optB88-vdW": [-7.1, -2.9, -0.2, 1.1], "spread": [2.3, 1.3, 1.1, 0.4]}}, {"equation": "C₅H₁₃O₂Si* + H₂O → C₅H₁₄O₃Si + H*", "vibrations": "calculated and estimated", "over_its_transition_state_from_the_bound_molecule": {"log10_prefactor_per_second_at_250_C": 13.4, "log10_rate_constant_per_second": {"r²SCAN+rVV10": [-9.9, -5.4, -2.4, -0.2], "rev-vdW-DF2": [-8.7, -4.5, -1.6, 0.5], "optB88-vdW": [-9.7, -5.3, -2.3, -0.1], "spread": [1.2, 0.9, 0.8, 0.7]}}, "log10_rate_per_site_per_second_if_it_were_the_only_reaction": {"r²SCAN+rVV10": [-15.5, -12.3, -10.1, -8.4], "rev-vdW-DF2": [-16.1, -12.8, -10.5, -8.8], "optB88-vdW": [-16.8, -13.3, -10.9, -9.2], "spread": [1.3, 1.0, 0.8, 0.8]}}]}, "notes_on_the_results": {"doubts": ["The layer is crowded, in that its weakest molecule gains 1.0 eV less than a lone one in r²SCAN+rVV10. Any one molecule's loss can relieve that, so a fast loss may only thin the layer.", "At the end of the path of C₅H₁₃O₂Si* + H₂O → C₅H₁₄O₂Si + OH*, what should leave has one of its H atoms on the metal. So that state isn't the equation's products, and no energy is given for those on the surface."]}, "run_times": ["r²SCAN+rVV10 relaxation, with the learned potential PET-MAD choosing the steps, 11 runs (143 to 166 atoms): 212 to 801 s each on 16 vCPUs (AMD EPYC, Intel Xeon).", "r²SCAN+rVV10 single point, with a search for lower electronic states, 25 runs (143 to 166 atoms): 1,091 to 7,869 s each on 16 vCPUs (AMD EPYC, Intel Xeon).", "r²SCAN+rVV10 relaxation of a molecule in the DFT code, with the learned potential PET-MAD choosing the steps, 3 runs (3 to 23 atoms): 14 to 109 s each on 8 vCPUs (AMD EPYC, Intel Xeon).", "r²SCAN+rVV10 single point of a molecule in the DFT code, with a search for lower electronic states, 3 runs (3 to 23 atoms): 15 to 103 s each on 8 vCPUs (AMD EPYC, Intel Xeon).", "search for the step's paths with the learned potential PET-MAD and D3(BJ), 2 runs (166 atoms): 6,037 to 7,732 s each on 32 vCPUs (AMD EPYC).", "r²SCAN+rVV10 search for saddles and their ends in the DFT code, with the learned potential PET-MAD choosing the steps, 2 runs (166 atoms): 3,745 to 5,228 s each on 16 vCPUs (AMD EPYC).", "anneals by molecular dynamics, and relaxations with a learned potential, and not DFT, 2 runs (143 to 144 atoms): 54 to 60 s each on one shared H100.", "rev-vdW-DF2 single point of a molecule in the DFT code, with a search for lower electronic states, 3 runs (3 to 23 atoms): 9 to 38 s each on 8 vCPUs (AMD EPYC).", "optB88-vdW single point of a molecule in the DFT code, with a search for lower electronic states, 3 runs (3 to 23 atoms): 16 to 39 s each on 8 vCPUs (AMD EPYC).", "RPBE single point of a molecule in the DFT code, with a search for lower electronic states, 3 runs (3 to 23 atoms): 6 to 21 s each on 8 vCPUs (AMD EPYC).", "rev-vdW-DF2 single point, with a search for lower electronic states, 2 runs (143 to 163 atoms): 617 to 1,173 s each on 16 vCPUs (AMD EPYC).", "optB88-vdW single point, with a search for lower electronic states, 2 runs (143 to 163 atoms): 1,413 to 2,626 s each on 16 vCPUs (Intel Xeon).", "RPBE single point, with a search for lower electronic states, 2 runs (143 to 163 atoms): 550 to 1,619 s each on 16 vCPUs (AMD EPYC, Intel Xeon).", "rev-vdW-DF2 single points on 6 structures in the DFT code, with a search for lower electronic states, 2 runs (166 atoms): 3,567 to 13,595 s each on 16 vCPUs (AMD EPYC, Intel Xeon).", "optB88-vdW single points on 6 structures in the DFT code, with a search for lower electronic states, 2 runs (166 atoms): 4,003 to 4,319 s each on 16 vCPUs (AMD EPYC).", "RPBE single points on 6 structures in the DFT code, with a search for lower electronic states, 2 runs (166 atoms): 9,576 to 11,695 s each on 16 vCPUs (Intel Xeon).", "r²SCAN+rVV10 force constants by finite differences in the DFT code, 13 runs (144 to 166 atoms): 1,222 to 11,928 s each on 16 vCPUs (AMD EPYC, Intel Xeon).", "r²SCAN+rVV10 force constants by finite differences in the DFT code, 2 runs (3 to 22 atoms): 57 to 2,923 s each on 8 vCPUs (AMD EPYC, Intel Xeon)."]}